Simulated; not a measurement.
{"material": "amorphous P₀.₉Ta₀.₁O₂.₅ on GaN", "family": "amorphous insulators on GaN and silicon carbide", "design": {"channel": "GaN", "host": "P", "guest": "Ta", "share": 0.1, "nitrogen": 0}, "what": "one cell of amorphous P₀.₉Ta₀.₁O₂.₅", "formula": "Ta3O75P27", "method": "Quenched from the melt with the learned potential PET-MAD, which also gave the vibrations, and relaxed with its cell in r²SCAN (our DFT code). The gap with vibrations is from one snapshot, so its difference from the gap at rest is noisy. A gap is at Γ. It passes over one filled level for every 20 anions, and up to as many empty ones that are spread over fewer than ten atoms. The optical permittivity is from r²SCAN in VASP.", "check_against_measurements": {"summary": "Barriers for holes were compared with 18 photoemission values from three groups, mostly of simple oxides on GaN. A change of insulator within one group's values was 0.63 eV off, against 1.03 eV for predicting no change, but among the metal oxides alone it was hardly better than predicting no change. Barriers for electrons failed the same check (1.6 eV off, no better than no change), and oxynitrides, the interface's own dipole and the other properties are unchecked.", "properties": {"barrier for holes": {"bar": "missed, with an error in a change of 0.63 eV, where 0.5 was allowed and predicting no change gives 1.03", "least_change_taken_as_resolved": "0.65 eV"}}, "failed": {"barrier for electrons": "an error in a change of 1.63 eV, against a bar of 0.50 and 1.60 for predicting no change"}}, "known_limit": "Against 12 measured cases on GaN and SiC, ten of this method's conduction edges were within about 0.8 eV, as often high as low. MgO's was about 3 eV too low, and that of an oxide of Al and Ti 1.5 eV too high. So a change in the barrier for electrons between insulators was no better than predicting none.", "caveats": ["By our own rule, a cell is partly crystallised if its cations' strongest Bragg peak is over half a perfect crystal's. Glassy ones have 0.15 to 0.4 of it, and some lie between.", "The hybrid's gaps of these glasses can miss those of real films by about 2 eV either way. Silica's is 9.9 eV against a measured 8.9 (Afanas'ev and Stesmans, 2000), and MgO's barriers on GaN are 2.3 eV for holes and 0.1 for electrons, against a measured 1.2 and 2.8 (Supardan and colleagues, 2019)."], "quench_ps": 13.8, "partly_crystallised": false, "density_g_cm3": 2.289, "optical_permittivity_zz": 2.05, "gap_ev": {"r2scan": 4.215, "hse06": 5.39, "dielectric_dependent_pbe0": 8.507, "dielectric_dependent_pbe0_with_vibrations": 8.548}, "cations": {"P": {"anions_around": 4.0, "median_bond_angstrom": 1.565}, "Ta": {"anions_around": 6.0, "median_bond_angstrom": 1.981}}, "largest_force_left_ev_angstrom": 0.089, "structure_from_learned_potential": {"lattice_angstrom": [[12.83, 0.0, 0.0], [0.0, 12.83, 0.0], [0.0, 0.0, 12.83]], "sites_fractional": [["O", 0.5869, 0.5318, 0.6888], ["P", 0.6582, 0.0438, 0.2989], ["P", 0.2962, 0.8787, 0.1693], ["O", 0.2441, 0.8613, 0.0511], ["P", 0.9332, 0.9585, 0.5657], ["O", 0.2428, 0.2571, 0.6091], ["O", 0.8905, 0.0065, 0.6739], ["P", 0.5913, 0.4183, 0.6279], ["O", 0.6574, 0.2838, 0.216], ["O", 0.6805, 0.4742, 0.5519], ["P", 0.8499, 0.2871, 0.4709], ["O", 0.8855, 0.1919, 0.2091], ["O", 0.1386, 0.8318, 0.7176], ["P", 0.8817, 0.4077, 0.0456], ["O", 0.3437, 0.265, 0.4369], ["O", 0.9722, 0.4889, 0.0047], ["O", 0.1538, 0.2034, 0.4359], ["O", 0.7838, 0.8587, 0.7675], ["O", 0.1017, 0.356, 0.0631], ["P", 0.0452, 0.4589, 0.1041], ["O", 0.662, 0.0068, 0.574], ["O", 0.4125, 0.9647, 0.5949], ["P", 0.6727, 0.5831, 0.6129], ["O", 0.0429, 0.1718, 0.0903], ["O", 0.4353, 0.0819, 0.8451], ["O", 0.2378, 0.9036, 0.5336], ["O", 0.8073, 0.229, 0.5572], ["O", 0.5724, 0.309, 0.3955], ["O", 0.3303, 0.913, 0.8841], ["O", 0.7477, 0.0332, 0.2196], ["O", 0.4822, 0.9002, 0.7692], ["P", 0.6638, 0.2694, 0.3273], ["O", 0.3991, 0.4148, 0.2755], ["Ta", 0.4384, 0.386, 0.4202], ["O", 0.6785, 0.9562, 0.3799], ["O", 0.6985, 0.8199, 0.5071], ["O", 0.3426, 0.6021, 0.3087], ["O", 0.0347, 0.0545, 0.2461], ["Ta", 0.527, 0.9711, 0.0976], ["O", 0.5182, 0.7912, 0.4205], ["P", 0.0644, 0.2649, 0.3853], ["O", 0.2496, 0.0314, 0.6905], ["O", 0.6421, 0.0673, 0.0587], ["O", 0.0674, 0.2529, 0.2693], ["O", 0.9825, 0.6602, 0.353], ["O", 0.9768, 0.888, 0.809], ["Ta", 0.2133, 0.7458, 0.6057], ["P", 0.043, 0.26, 0.0059], ["O", 0.1656, 0.5846, 0.385], ["O", 0.8369, 0.9542, 0.4859], ["P", 0.5842, 0.7702, 0.5093], ["P", 0.2996, 0.0931, 0.1077], ["O", 0.2054, 0.6326, 0.6759], ["O", 0.3572, 0.789, 0.6692], ["P", 0.2377, 0.937, 0.9574], ["O", 0.5437, 0.8163, 0.6179], ["O", 0.4878, 0.5733, 0.1764], ["P", 0.4416, 0.868, 0.6587], ["O", 0.3025, 0.6785, 0.4874], ["O", 0.7732, 0.4302, 0.0313], ["P", 0.4435, 0.5317, 0.2708], ["O", 0.7633, 0.6365, 0.6529], ["O", 0.2522, 0.8087, 0.2448], ["O", 0.9547, 0.2284, 0.4269], ["O", 0.139, 0.9236, 0.8944], ["P", 0.442, 0.9712, 0.8618], ["P", 0.9919, 0.1508, 0.2037], ["O", 0.2614, 0.194, 0.1377], ["O", 0.2434, 0.0495, 0.9992], ["P", 0.0111, 0.4268, 0.5217], ["O", 0.0256, 0.0003, 0.5177], ["O", 0.6676, 0.1454, 0.3624], ["P", 0.8842, 0.8918, 0.7294], ["P", 0.2811, 0.9981, 0.5867], ["O", 0.9301, 0.8441, 0.6203], ["P", 0.261, 0.2107, 0.5083], ["P", 0.0606, 0.6375, 0.4305], ["P", 0.7153, 0.9431, 0.4982], ["O", 0.4917, 0.4126, 0.5607], ["O", 0.4171, 0.0778, 0.0851], ["O", 0.2707, 0.9999, 0.1858], ["O", 0.0227, 0.5457, 0.5113], ["P", 0.0852, 0.8269, 0.8233], ["O", 0.7724, 0.3078, 0.3767], ["O", 0.0411, 0.3758, 0.6171], ["P", 0.7321, 0.9935, 0.0979], ["O", 0.0973, 0.7225, 0.5061], ["O", 0.5533, 0.027, 0.2488], ["O", 0.1113, 0.532, 0.1576], ["O", 0.6041, 0.6528, 0.5337], ["P", 0.2846, 0.5881, 0.4147], ["O", 0.5065, 0.5208, 0.3761], ["O", 0.0881, 0.2287, 0.9081], ["O", 0.0729, 0.3823, 0.4176], ["O", 0.0807, 0.7325, 0.8844], ["O", 0.5075, 0.929, 0.954], ["O", 0.9234, 0.2996, 0.9993], ["O", 0.2936, 0.0906, 0.5021], ["O", 0.8931, 0.403, 0.4846], ["O", 0.8303, 0.9823, 0.045], ["O", 0.6577, 0.8946, 0.118], ["O", 0.3163, 0.4815, 0.4587], ["O", 0.4155, 0.8774, 0.1469], ["O", 0.6216, 0.3272, 0.686], ["O", 0.9402, 0.412, 0.1591]]}, "structure_after_r2scan": {"lattice_angstrom": [[12.165, 0.33, 0.186], [0.33, 12.078, 0.811], [0.186, 0.811, 12.798]], "sites_fractional": [["O", 0.546, 0.4823, 0.6748], ["P", 0.6941, 0.0214, 0.2597], ["P", 0.3036, 0.9097, 0.1673], ["O", 0.2407, 0.8801, 0.0626], ["P", 0.9215, 0.9579, 0.5892], ["O", 0.2197, 0.2273, 0.5751], ["O", 0.8653, 0.0054, 0.6913], ["P", 0.5724, 0.3553, 0.6425], ["O", 0.6567, 0.2981, 0.1634], ["O", 0.6934, 0.4018, 0.5987], ["P", 0.836, 0.2684, 0.4299], ["O", 0.896, 0.2165, 0.1768], ["O", 0.1325, 0.7876, 0.7574], ["P", 0.8647, 0.5499, 0.1745], ["O", 0.3486, 0.2345, 0.4137], ["O", 0.9266, 0.6574, 0.1149], ["O", 0.1575, 0.1719, 0.3977], ["O", 0.7639, 0.8436, 0.8055], ["O", 0.0728, 0.5164, 0.0631], ["P", 0.0464, 0.5983, 0.1487], ["O", 0.621, 0.9881, 0.5185], ["O", 0.4131, 0.9061, 0.5979], ["P", 0.6672, 0.5212, 0.6374], ["O", 0.0243, 0.3253, 0.0464], ["O", 0.4644, 0.038, 0.7932], ["O", 0.2234, 0.8593, 0.5587], ["O", 0.7806, 0.1937, 0.5089], ["O", 0.5691, 0.2822, 0.349], ["O", 0.345, 0.8828, 0.8911], ["O", 0.789, 0.0114, 0.1788], ["O", 0.4975, 0.8287, 0.774], ["P", 0.6684, 0.264, 0.2744], ["O", 0.3963, 0.441, 0.2675], ["Ta", 0.4422, 0.3633, 0.4048], ["O", 0.7246, 0.9297, 0.3531], ["O", 0.7146, 0.7929, 0.5112], ["O", 0.336, 0.6226, 0.3346], ["O", 0.0854, 0.1293, 0.115], ["Ta", 0.5555, 0.9498, 0.0712], ["O", 0.5366, 0.7612, 0.4185], ["P", 0.0657, 0.2575, 0.3563], ["O", 0.2517, 0.9957, 0.6943], ["O", 0.6728, 0.0558, 0.0183], ["O", 0.0767, 0.2857, 0.2395], ["O", 0.9536, 0.6749, 0.4013], ["O", 0.9659, 0.8749, 0.8355], ["Ta", 0.2022, 0.6917, 0.6525], ["P", 0.9811, 0.4485, 0.0128], ["O", 0.1498, 0.586, 0.4092], ["O", 0.8324, 0.9545, 0.5021], ["P", 0.6045, 0.7264, 0.5083], ["P", 0.3328, 0.1203, 0.0423], ["O", 0.1956, 0.5641, 0.7262], ["O", 0.3582, 0.7216, 0.7001], ["P", 0.2474, 0.9396, 0.9482], ["O", 0.5496, 0.7417, 0.6215], ["O", 0.4853, 0.6303, 0.1912], ["P", 0.4472, 0.8003, 0.6707], ["O", 0.2932, 0.6398, 0.5266], ["O", 0.7601, 0.5607, 0.2288], ["P", 0.4424, 0.5591, 0.2805], ["O", 0.738, 0.5678, 0.7064], ["O", 0.2547, 0.8615, 0.2649], ["O", 0.9507, 0.2099, 0.3901], ["O", 0.1428, 0.9256, 0.8906], ["P", 0.4655, 0.9252, 0.8448], ["P", 0.0095, 0.2211, 0.1367], ["O", 0.3065, 0.2376, 0.0394], ["O", 0.2665, 0.0637, 0.9516], ["P", 0.9912, 0.3816, 0.5176], ["O", 0.0212, 0.0043, 0.5437], ["O", 0.6984, 0.1309, 0.3082], ["P", 0.867, 0.8818, 0.7598], ["P", 0.2785, 0.9539, 0.5948], ["O", 0.9192, 0.8336, 0.6544], ["P", 0.256, 0.1764, 0.4835], ["P", 0.0393, 0.6242, 0.4701], ["P", 0.713, 0.9245, 0.4784], ["O", 0.5059, 0.3475, 0.5432], ["O", 0.4542, 0.0779, 0.0253], ["O", 0.2954, 0.0428, 0.147], ["O", 0.0072, 0.5036, 0.5327], ["P", 0.0824, 0.8132, 0.8617], ["O", 0.7698, 0.3126, 0.328], ["O", 0.9977, 0.2978, 0.6078], ["P", 0.7712, 0.9749, 0.0599], ["O", 0.0762, 0.6845, 0.5588], ["O", 0.5837, 0.0042, 0.2167], ["O", 0.1364, 0.6573, 0.1804], ["O", 0.6478, 0.6019, 0.5276], ["P", 0.2753, 0.5742, 0.4377], ["O", 0.5118, 0.5129, 0.3797], ["O", 0.9634, 0.4803, 0.9023], ["O", 0.0736, 0.3619, 0.4162], ["O", 0.0835, 0.73, 0.9533], ["O", 0.5375, 0.8884, 0.9411], ["O", 0.8729, 0.4664, 0.0878], ["O", 0.2938, 0.0488, 0.4957], ["O", 0.8765, 0.384, 0.4564], ["O", 0.8755, 0.9673, 0.0043], ["O", 0.6992, 0.869, 0.0919], ["O", 0.3096, 0.4507, 0.4618], ["O", 0.4267, 0.8806, 0.1397], ["O", 0.5715, 0.2629, 0.7252], ["O", 0.9781, 0.5156, 0.2379]]}, "run_times": ["r²SCAN and HSE06 on the channel's crystal in our DFT code (4 atoms): 11 s on 16 vCPUs (Intel Xeon).", "melt, quench and vibrations of the glass with PET-MAD, 6 runs (105 atoms): 2,203 to 3,036 s each on 4 vCPUs (AMD EPYC).", "r²SCAN relaxation of the glass in our DFT code, 6 runs (105 atoms): 554 to 1,867 s each on 16 vCPUs (AMD EPYC, Intel Xeon).", "levels of the glass in our DFT code, once with HSE06 and twice with dielectric-dependent PBE0, 6 runs (105 atoms): 266 to 428 s each on 16 vCPUs (AMD EPYC).", "melt and quench of the insulator on the channel with PET-MAD, 10 runs (289 atoms): 848 to 1,522 s each on 16 vCPUs (AMD EPYC, Intel Xeon).", "r²SCAN relaxation of the stack in our DFT code, 10 runs (379 atoms): 625 to 2,402 s each on 16 vCPUs (AMD EPYC, Intel Xeon)."]}